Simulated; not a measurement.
{"formula": "Sc2PtZn2", "space_group": "Cmmm", "property": "plasma frequency and Fermi velocity", "method": {"name": "r²SCAN", "program": "The DFT code and BoltzTraP2 26.3.1", "known_error": "In our tests on 28 metals, its plasma frequencies missed the measured ones by 13% in the median and were mostly too high, most of all in the magnets Fe and FeSn, at 1.7 and 2.6 times the measured."}, "notes": ["BoltzTraP2 interpolated the bands from 994 irreducible k-points. The sums over the Fermi surface are at 300 K, without spin–orbit coupling. The plasma frequency is Drude's, unscreened. All electrons are taken to have one mean free path λ, which isn't calculated. Correlations that make electrons heavier are left out."], "values": {"plasma_frequency_eV": 4.94, "rms_fermi_velocity_1e5_m_per_s": 5.65, "resistivity_times_mean_free_path_1e-16_ohm_m2": 11.8, "lowest_plasma_frequency_eV": 3.55, "highest_plasma_frequency_eV": 5.98, "resistivity_times_mean_free_path_along_best_axis_1e-16_ohm_m2": 8.6, "resistivity_times_mean_free_path_along_worst_axis_1e-16_ohm_m2": 24.5}, "structure": {"cell": {"a": 4.053, "b": 13.35, "c": 3.16}, "sites": [["Sc", "4i", 0, 0.1112, 0], ["Pt", "2c", 0.5, 0, 0.5], ["Zn", "4j", 0, 0.3004, 0.5]], "relaxed_in": "r²SCAN", "starting_structure": "a calculated one from the Alexandria database"}, "ground_state": {"method": "r²SCAN", "program": "dft", "energy_above_hull_meV_per_atom": 93, "magnetic_order": "none"}, "notes_on_the_results": {"notes": ["The plasma frequency is 5.98 eV along c, 4.98 along a and 3.55 along b, with a root mean square of 4.94. On their own k-mesh, these sums have 0.50 states per eV and atom at the Fermi level.", "The resistivity times λ is 8.60 × 10⁻¹⁶ Ω m² along c, 10.3 along a and 24.5 along b, with a harmonic mean of 11.8."]}, "run_times": {"this_property": ["r²SCAN single point with band energies, 4 runs (5 atoms, 576 k-points): from 13 s (bands at 152 k-points) to 32 s (bands at 320 k-points) on 4 vCPUs (Intel Xeon), summing to 92 s.", "r²SCAN single point with band energies (5 atoms, 576 k-points, bands at 994 k-points): 12 s on 16 vCPUs (Intel Xeon).", "BoltzTraP2, band interpolation and Boltzmann transport, 3 runs (5 atoms, 6 bands): from 8 s (152 irreducible k-points) to 12 s (994 irreducible k-points) on 4 vCPUs (AMD EPYC), summing to 28 s.", "Together these used 11 vCPU-minutes."]}}